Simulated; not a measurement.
{"formula": "C6H8B2O4", "space_group": "P-1", "property": "relaxed structure and formation energy", "method": {"name": "r²SCAN+rVV10", "program": "dft", "known_error": "On molecular and organic crystals with hydrogen in our tests, none with a Hubbard U, it put 14 formation energies 0.1 eV per atom below their measured enthalpies, and made volumes 5% too small, on average. Its competing phases and elements may have used any of our builds. Put on one zero, their energies agreed within 0.13 meV per atom in nine of ten, but about one magnetic run in fifty ended in another state."}, "notes": ["The hull is built from a list of measured and predicted phases of these elements, in the same method. Most of those were relaxed by a learned potential and then loosely by DFT, which in a few left the potential's cell as it was.", "The formation energy leaves out zero-point energy, which matters with so much hydrogen.", "The cohesive energy is relative to free atoms, and not to free molecules.", "An organic compound can lie far above the hull and still keep, since its bonds change only over high barriers.", "A label such as C1 counts that element's sites, in the structure's order.", "The formation energy is relative to graphite, H₂ molecules, α-rhombohedral B and O₂ molecules.", "In a crystal of molecules, the gap in r²SCAN+rVV10 was typically 35 to 45% narrower than by G₀W₀ in our tests."], "structure": {"cell": {"a": 4.895, "b": 5.102, "c": 7.268, "alpha": 107.58, "beta": 96.41, "gamma": 89.89}, "sites": [["C", "2i", 0.0068, 0.1327, 0.3551], ["C", "2i", 0.2098, 0.0503, 0.652], ["C", "2i", 0.2164, 0.1803, 0.5102], ["H", "2i", 0.2351, 0.4953, 0.0784], ["H", "2i", 0.3767, 0.0925, 0.7699], ["H", "2i", 0.3871, 0.3209, 0.5203], ["H", "2i", 0.3921, 0.7142, 0.8751], ["B", "2i", 0.0156, 0.2796, 0.1963], ["O", "2i", 0.216, 0.6939, 0.922], ["O", "2i", 0.2594, 0.3826, 0.1675]], "relaxed_in": "r²SCAN+rVV10", "before_relaxation": {"source": "a measured one from the Crystallography Open Database", "space_group": "P-1", "cell": {"a": 4.989, "b": 5.305, "c": 7.368, "alpha": 104.43, "beta": 97.89, "gamma": 93.8}, "sites": [["C", "2i", 0.0028, 0.1325, 0.3561], ["C", "2i", 0.2142, 0.0455, 0.6461], ["C", "2i", 0.2174, 0.1757, 0.5057], ["H", "2i", 0.224, 0.462, 0.084], ["H", "2i", 0.361, 0.0782, 0.7443], ["H", "2i", 0.366, 0.2945, 0.5113], ["H", "2i", 0.367, 0.718, 0.873], ["B", "2i", 0.0089, 0.2811, 0.1978], ["O", "2i", 0.221, 0.6804, 0.91], ["O", "2i", 0.25, 0.3719, 0.1621]]}}, "values": {"formation_energy_eV_per_atom": -0.742, "energy_above_hull_meV_per_atom": 170, "cohesive_energy_eV_per_atom": 5.19, "band_gap_eV": 3.32, "gap_is_direct": false, "least_direct_gap_eV": 3.49, "density_g_per_cm3": 1.6, "volume_Å3_per_atom": 8.59, "magnetic_order": "none", "dimensions_of_bonding": 0, "is_polar": false, "nearest_neighbours_Å": {"H–O": 0.98, "C–H": 1.08, "B–O": 1.37, "C–C": 1.39}, "neighbours": {"C1": "2 C at 1.40 Å (118° apart) and 1 B at 1.56 Å", "C2 and C3": "1 H at 1.08 to 1.09 Å and 2 C at 1.39 to 1.40 Å (C–C–C 121°)", "H1": "1 O at 0.99 Å, facing 1 O at 1.73 Å (O–H···O 176°)", "H2 and H3": "1 C at 1.08 to 1.09 Å", "H4": "1 O at 0.98 Å, facing 1 O at 1.81 Å (O–H···O 153°)", "B": "2 O at 1.37 and 1.38 Å (118° apart) and 1 C at 1.56 Å", "O1 and O2": "1 H at 0.98 to 0.99 Å and 1 B at 1.37 to 1.38 Å"}, "lowest_mixture_of_other_formulas": [{"formula": "HBO2", "space_group": "P2_1/c", "share_of_atoms": 0.4, "formation_energy_eV_per_atom": -2.038, "structure_is_from": "the Materials Project"}, {"formula": "CH4", "space_group": "I-43m", "share_of_atoms": 0.375, "formation_energy_eV_per_atom": -0.258, "structure_is_from": "the Materials Project"}, {"formula": "C", "share_of_atoms": 0.225}], "energy_above_that_mixture_meV_per_atom": 170}, "measured": ["Measured at an unlisted temperature: a = 4.989 Å, b = 5.305 Å, c = 7.368 Å, α = 104.43°, β = 97.89° and γ = 93.80° (Rodríguez-Cuamatzi et al., Acta Crystallographica E, 2004; COD 2204051). The relaxed volume is 7.6% smaller. In the measured cell, the relaxed fractional coordinates put every atom but H within 0.11 Å of its measured place, and every H within 0.20 Å. A measured place of H is often rough, above all where it was found with X-rays, which hardly see H and put it too near the atom that it is bonded to.", "Measured: volume 9.30 Å³/atom (293 K, diffraction)."], "notes_on_the_results": {"notes": ["DFT reaches this structure both by itself and after a learned potential has taken the relaxation's first steps. No distortion of lower symmetry was looked for, except any that an order of spins or orbitals brings, so the crystal may be unstable against one.", "Its volume ends 8% smaller than in the measured structure from which it began. The calculation leaves out thermal and zero-point expansion.", "The strongest bonds, judged by their lengths, form separate C₆H₈B₂O₄ groups, and the shortest contact between those is H–O at 1.73 Å. Between atoms other than H it is O–O at 2.72 Å.", "Another structure of this formula, a measured one (COD 4508326) in space group P2_1/c, made of separate C₆H₈B₂O₄ molecules whose atoms are bonded differently, lies 14 meV per atom above the crystal.", "No moments survive from a start with parallel spins.", "The band gap is indirect, from the zone-boundary point k = (0.5, 0.5, −0.5) to the zone-boundary point k = (0.5, 0, 0). The least direct gap lies at the zone-boundary point k = (0.5, 0, 0). Here k is in the reciprocal axes of the conventional cell."]}, "run_times": {"relaxation_and_ground_state": ["r²SCAN+rVV10 single point, 2 runs (20 atoms, 60 k-points, spin-polarised): 7 to 8 s each on 16 vCPUs (AMD EPYC).", "r²SCAN+rVV10 relaxation, 5 runs (20 atoms): from 6 s (40 k-points, 2 steps) to 12 s (60 k-points, 13 steps) on 16 vCPUs, summing to 48 s.", "r²SCAN+rVV10 single point with band energies, 3 runs (20 atoms, 72 k-points): from 6 s (bands at 30 k-points) to 8 s (bands at 195 k-points) on 16 vCPUs (AMD EPYC), summing to 20 s.", "Together these used 22 vCPU-minutes."]}}